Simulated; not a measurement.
{"step": "SiH2OH* → SiHOH* + H*", "face": "hexagonal MoSi₂(10-11)", "about": "Part of a network of reactions for the thermal atomic layer deposition of MoSi2 on itself. The slab was cut from the crystal at rev-vdW-DF2's lattice (a = 4.612, c = 6.600 Å), and is 6.8 Å thick, with its lowest 45% of atoms held and Si outermost. In rev-vdW-DF2 it had the lowest surface energy, by only 0.7%, of 24 endings of 6 low-index faces that aren't polar, each in its smallest cell, at chemical potentials midway between those of the film's equilibria with its two neighbouring solids. In rev-vdW-DF2's tests of this slab with Cl, CO and an adatom, a finer k-mesh than the energies' moved an energy of adsorption by up to 0.02 eV (1.5%), a wider cell (where the site was the same) by 0.02 eV (1.3%), and more held layers by 0.03 eV (2.0%), where the percentages are of those energies' mean size. The solid MoSi2 of a cycle's reactions is the usual form, against which this one's static energy is +0.028 eV an atom in rev-vdW-DF2. The film is taken to be this form of the crystal, though it may grow in another, or be amorphous.", "method": "Plane-wave PAW DFT in our DFT code. rev-vdW-DF2 made the structures and vibrations, from starts that learned potentials proposed, and r²SCAN+rVV10, optB88-vdW and RPBE are single points on those structures. optB88-vdW is close kin to rev-vdW-DF2, so their agreement shows little, and RPBE has no dispersion, so it binds large fragments too weakly. A star marks what is adsorbed. Each fragment is alone in its cell on a clean face, where a film that grows is crowded and rough. Energies are electronic, with no zero-point energy unless they say so. The slab is Mo18Si42, with its lowest 27 atoms held, in a cell of 1.07 nm² by 22.5 Å, with a dipole correction. Its k-mesh is 2×2 shifted for structures and 3×3 for energies, which are extrapolated from a Gaussian smearing of 0.2 eV. Each energy had a search for lower electronic states. rev-vdW-DF2's also tested for a magnet, and the other methods have spin only where it found one. Wavenumbers are with the slab held still, so by the reduced mass the stretch of a bond to one of its atoms is too low, by up to about half where that atom is much the lighter. Reactants and products are each at their lowest found, and apart, from runs that aren't among those timed here. Atoms count as bonded within 1.22 times the sum of their covalent radii plus 0.1 Å, and hollows of different stacking aren't told apart.", "search": "The learned potential PET-MAD began 18 scans and 40 guesses with the bonds half made, and refined the lowest, which it also tried at 24 other places. Another learned potential climbed from 32 copies of the lowest tops. DFT tried 3 of the lowest paths, and a lower one may exist. Moves between sites and conformers are taken to be faster than the step. One calculator jumped between all these structures, which is the likely cause of any warning on its trajectory's energy.", "known_errors": ["Against 15 barriers of small molecules on Ru, Rh, Ir and NiAl, derived from measurements (three are those of functionals that match molecular beams, one of them RPBE), the mean absolute error was 0.41 eV (46% of the mean size) in rev-vdW-DF2, 0.50 (55%) in r²SCAN+rVV10, 0.35 (39%) in optB88-vdW and 0.16 (18%) in RPBE. On average rev-vdW-DF2 put the 7 from the gas 0.56 eV (77%) too low, the 5 splittings on the surface 0.29 eV (31%) too low and the 3 recombinations 0.28 eV (22%) too high. In rev-vdW-DF2, 29 differences between them of over 0.2 eV (0.87 on average) were 58% off, and 86% had the right sign. So rev-vdW-DF2 missed our pass mark (0.2 eV and 25%, with differences under 50% off and 85% right in sign). RPBE met it. Trends between faces are barely tested. No measured case had a halogen, a precursor or a large ligand, or was on Mo or a silicide.", "A random 162 steps were searched again on PET-MAD alone, about three times as hard and from another seed. In rev-vdW-DF2 its top was over 0.1 eV lower (about 14% of a typical barrier) in 24, and that much higher in 11. Only 10 of the lower ones were converged saddles that lead to the products, and those were at most 0.5 eV lower.", "As a test of the program alone, VASP made r²SCAN+rVV10 single points on the same structures for 1099 steps of smaller fragments without spin. Its barriers differed from our DFT code's by a mean 0.004 eV (0.6% of their mean size), and by at most 0.03."], "outcome": "In DFT a rough band between a minimum of the reactants and one of the products showed no saddle above both, so the top is the highest minimum on it.", "top_above_the_reactants_eV": {"rev-vdW-DF2": 0.22, "r²SCAN+rVV10": 0.25, "optB88-vdW": 0.16, "RPBE": 0.03, "range": "0.22 eV, 133% of their mean size (0.09 eV without RPBE)"}, "reaction_energy_eV": {"rev-vdW-DF2": -0.4, "r²SCAN+rVV10": -0.42, "optB88-vdW": -0.37, "RPBE": -0.46, "range": "0.09 eV, 22% of their mean size (0.05 eV without RPBE)", "signs": "agree"}, "rates": {"about": "By transition-state theory, at kT/h over the highest in free energy of the top and the two sides, with no tunnelling, diffusion or count of equivalent paths. Where two fragments meet, a constant is per site, and is to be multiplied by both coverages. The adsorbate's atoms vibrate harmonically on a rigid slab, with imaginary modes and those under 50 cm⁻¹ raised to that, which understates the entropy of what is loosely bound.", "°C": [200, 300, 400], "forward": {"rev-vdW-DF2_zero_point_change_to_the_top_eV": -0.03, "rev-vdW-DF2_prefactor_over_the_top_at_300_°C_per_s": "9.9e+13", "log10_rate_constant_per_s": {"rev-vdW-DF2": [11.9, 12.4, 12.7], "r²SCAN+rVV10": [11.5, 12.1, 12.5], "optB88-vdW": [12.5, 12.9, 13.1], "RPBE": [13.0, 13.1, 13.1], "range": [1.5, 1.0, 0.6], "range_without_RPBE": [1.0, 0.8, 0.6]}}, "backward": {"rev-vdW-DF2_zero_point_change_to_the_top_eV": -0.02, "rev-vdW-DF2_prefactor_over_the_top_at_300_°C_per_s": "8.0e+13", "log10_rate_constant_per_s": {"rev-vdW-DF2": [7.4, 8.6, 9.5], "r²SCAN+rVV10": [6.8, 8.1, 9.1], "optB88-vdW": [8.4, 9.4, 10.2], "RPBE": [7.9, 8.8, 9.5], "range": [1.6, 1.3, 1.1], "range_without_RPBE": [1.6, 1.3, 1.1]}}}, "in_rev-vdW-DF2": {"apart": {"SiH2OH*": "O to 1 Si; Si to 2 Mo and 2 Si; H to 1 Mo", "H*": "H to 1 Mo and 1 Si", "SiHOH*": "O to 1 Si; Si to 2 Mo and 3 Si"}, "along_the_path": {"before": {"eV_against_the_top_on_the_structures_mesh": 0.0, "parting_Si3–H4_Å": 1.76, "bonded": "Si to 1 Mo and 1 Si; H to 1 Mo"}, "top": {"eV_against_the_top_on_the_structures_mesh": 0.0, "parting_Si3–H4_Å": 1.76, "bonded": "Si to 1 Mo and 1 Si; H to 1 Mo"}, "after": {"eV_against_the_top_on_the_structures_mesh": -0.01, "parting_Si3–H4_Å": 2.08, "bonded": "Si to 1 Mo and 1 Si; H to 1 Mo and 1 Si"}}, "at_the_top": {"bonds_to_the_slab_Å": {"Si3–Si(s)": [2.37], "Si3–Mo(s)": [2.65], "H4–Mo(s)": [1.82]}, "own_bonds_Å": {"O1–H2": 0.98, "O1–Si3": 1.66, "Si3–H4": 1.76, "Si3–H5": 1.49}, "bader_charge_e": -0.14, "bader_charges_e": {"O1": -1.38, "H2": 0.55, "Si3": 1.79, "H4": -0.47, "H5": -0.63}, "work_function_eV": {"clean": 5.07, "with_it": 5.12}, "d_band_centre_of_the_bonded_atoms_when_clean_eV": -0.1, "largest_move_of_a_slab_atom_Å": 0.62, "wavenumbers_cm-1": "81 106 152 192 295 397 434 600 727 780 833 912 1542 2152 3539", "structure_Å": "O1 0.00 0.00 1.98; H2 0.39 -0.63 1.34; Si3 -0.94 1.17 1.28; H4 -0.04 2.53 0.60; H5 -1.31 2.03 2.44; Mo(s) -0.27 2.03 -1.13; Si(s) -2.90 0.47 0.16"}}, "notes": ["Another path has a saddle in rev-vdW-DF2, at +0.01 eV from this top."], "doubts": ["Some of these results are doubtful; see the notes after them."], "notes_on_the_results": {"doubts": ["SiH2OH* moves an atom of the slab by 1.04 Å, so it doesn't simply lie on the face as that was cut."]}, "run_times": ["a search for a fragment's poses with the learned potential PET-MAD (65 atoms): 213 s on 16 vCPUs (Intel Xeon).", "a search for a step's saddles with the learned potential PET-MAD (65 atoms): 1,307 s on 16 vCPUs (Intel Xeon).", "rev-vdW-DF2 search for a saddle and its ends in our DFT code, with the learned potential PET-MAD choosing the steps (65 atoms): 1,013 s on 16 vCPUs (Intel Xeon).", "rev-vdW-DF2 relaxation of a slab in our DFT code (60 atoms): 35 s on 16 vCPUs (Intel Xeon).", "rev-vdW-DF2 single point on a slab in our DFT code, with a search for lower electronic states, 3 runs (60 to 65 atoms): 17 to 397 s each on 16 vCPUs (AMD EPYC, Intel Xeon).", "r²SCAN+rVV10 single point on a slab in our DFT code, with a search for lower electronic states, 2 runs (60 to 65 atoms): 61 s each on 16 vCPUs (AMD EPYC).", "optB88-vdW single point on a slab in our DFT code, with a search for lower electronic states, 2 runs (60 to 65 atoms): 94 to 101 s each on 16 vCPUs (AMD EPYC, Intel Xeon).", "RPBE single point on a slab in our DFT code, with a search for lower electronic states, 2 runs (60 to 65 atoms): 34 to 41 s each on 16 vCPUs (Intel Xeon).", "searches for saddles and their ends with a learned potential, and not DFT (65 atoms): 20 s on one shared H100.", "rev-vdW-DF2 force constants of an adsorbate by finite differences in our DFT code (65 atoms): 309 s on 16 vCPUs (Intel Xeon)."]}